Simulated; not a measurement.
{"formula": "CaAu5Al", "space_group": "I-4m2", "property": "electric field gradients and quadrupole couplings", "method": {"name": "r²SCAN", "program": "dft", "known_error": "These runs use's own PAW data, which differ from the ground state's."}, "notes": ["The gradients are for atoms at rest. Vzz is the tensor's principal value of largest size. A coupling is the size of eQVzz/h, for the isotope's tabulated quadrupole moment Q (Stone, IAEA, INDC(NDS)-0833, 2021). A site's number counts its element's sites in the structure's order.", "Spin–orbit coupling is left out, which can move the gradients at and beside Au. In our tests it moved some heavy elements' by next to nothing, and Bi's in Bi₂Se₃ by over half."], "caution": "Some of these results are doubtful; see the notes after them.", "values": {"sites": {"Ca": {"Vzz_1e21_V_per_m2": 0.11, "asymmetry": 0.0, "isotope": "43Ca", "quadrupole_coupling_size_MHz": 0.109, "highest_NQR_line_MHz": 0.023}, "Au1": {"Vzz_1e21_V_per_m2": 4.08, "asymmetry": 0.0, "Vzz_axis": "along c (towards a neighbouring Al)", "isotope": "197Au", "quadrupole_coupling_size_MHz": 54.0, "highest_NQR_line_MHz": 27.0}, "Au2": {"Vzz_1e21_V_per_m2": 16.1, "asymmetry": 0.5, "Vzz_axis": "at right angles to c (towards a neighbouring Ca)", "isotope": "197Au", "quadrupole_coupling_size_MHz": 213, "highest_NQR_line_MHz": 111}, "Al": {"Vzz_1e21_V_per_m2": -1.27, "asymmetry": 0.0, "isotope": "27Al", "quadrupole_coupling_size_MHz": 4.49, "highest_NQR_line_MHz": 1.35}}}, "structure": {"cell": {"a": 7.071, "c": 5.288}, "sites": [["Ca", "2a", 0, 0, 0], ["Au", "2c", 0, 0.5, 0.25], ["Au", "8g", 0.3021, 0.3021, 0], ["Al", "2d", 0, 0.5, 0.75]], "relaxed_in": "r²SCAN", "starting_structure": "a calculated one, made by putting other elements into a structure from the Materials Project or the Crystallography Open Database and relaxing it with the learned potential PET-OMat"}, "ground_state": {"method": "r²SCAN", "program": "dft", "energy_above_hull_meV_per_atom": 13, "magnetic_order": "none"}, "notes_on_the_results": {"notes": ["By Löwdin's projections in the DFT code, Au1's d orbitals hold 9.70 electrons, and dxy + dx²−y² − (dxz + dyz)/2 − dz² is +0.07, with z along the axis of Vzz; Au2's d orbitals hold 9.71 electrons, and dxy + dx²−y² − (dxz + dyz)/2 − dz² is −0.02, with z along the axis of Vzz. These counts move charge from anions to cations, so they compare only between sites with like neighbours, and to about 0.03 electron. A positive imbalance makes Vzz more positive, but uneven p orbitals, which aren't counted, often outweigh it.", "The gradient at Au1 and Au2 is less sure than the known error says. Those of linear gold(I) were 11 to 38% too small, and those of square-planar gold(III) up to 1.9 mm/s off, most of all where the measured one is near zero.", "At Ca and Al, a coarser mesh of k-points may change the gradient by up to a quarter, or by 0.04 × 10²¹ V/m² where it is small."]}, "run_times": {"this_property": ["r²SCAN single point with electric field gradients (7 atoms, 3,072 k-points): 2.1 min on 4 vCPUs (Intel Xeon).", "r²SCAN single point with electric field gradients on a coarser k-mesh as a check (7 atoms, 1,536 k-points): 51 s on 4 vCPUs (Intel Xeon).", "r²SCAN single point (7 atoms, 720 k-points): 28 s on 4 vCPUs (AMD EPYC).", "Together these used 14 vCPU-minutes."]}}